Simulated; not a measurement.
{"formula": "Ni2In9", "space_group": "P2/m", "property": "orbital make-up of the electronic states", "method": {"name": "r²SCAN, with Löwdin's projections of the states", "program": "our DFT code", "known_error": "In our tests on 61 crystals, our DFT code and VASP agreed within 0.05 eV on a centre and 1 point on a share nine times in ten, but another choice of orbitals often changes a share by 10 to 60% of itself, and typically moves a centre by 0.1 eV, or by 0.3 for an early metal's d and 0.7 for a metal's p."}, "notes": ["Our DFT code projects the states on free atoms' orbitals, made orthogonal by Löwdin's method, and our own script averages over energy, so counts and shares are approximate.", "A shell's centre is the mean energy of the middle 80% of its filled states, over all its element's atoms, and its marks are the means around their 10% and 90% points. Its count includes its share of the bonds, so a formally empty shell has one too.", "Energies are from the Fermi level, and states are counted down to −12 eV, or −17 for In 5s and In 5p. A shell may have gaps between its marks, so its centre is a mean and needn't be a level. Weight in a distant band can pull a mark far out, and the centre too.", "Densities of states are of both spins, and are converged to about 5%, except beside narrow peaks and in dips. Those at the Fermi level are averaged over about 0.1 eV, so beside a steep edge they take in its tail.", "The rest of the states lies in shells that aren't named, such as most elements' outer s, or in no orbital, as between the atoms. Most metals' empty p shells aren't projected on, so their neighbours' counts and shares take in part of that weight.", "These states are calculated without spin–orbit coupling, which would split In 5p."], "caution": "The crystal's structure or ground state is in some doubt; see the notes after the results.", "values": {"filled_shells": {"Ni 3d": {"electrons_per_atom": 9.0, "centre_eV": -1.72, "lower_mark_eV": -2.9, "upper_mark_eV": -0.9}, "In 5s": {"electrons_per_atom": 1.2, "centre_eV": -5.18, "lower_mark_eV": -8.6, "upper_mark_eV": -1.5}, "In 5p": {"electrons_per_atom": 1.9, "centre_eV": -3.37, "lower_mark_eV": -7.7, "upper_mark_eV": -0.5}}, "states_at_the_fermi_level_per_eV_per_atom": 0.4, "mean_states_per_eV_per_atom_in_ranges_from_the_fermi_level": {"−1.5 to 0 eV": 0.79, "−0.3 to 0 eV": 0.46, "0 to 0.3 eV": 0.39, "0 to 1.5 eV": 0.39}, "shares_at_the_fermi_level_percent": {"In 5p": 62, "Ni 3d": 20, "In 5s": 15, "the rest": 4}, "states_at_the_fermi_level_per_eV_per_atom_of_its_element": {"Ni 3d": 0.43, "In 5s": 0.074, "In 5p": 0.31}}, "structure": {"cell": {"a": 9.384, "b": 3.128, "c": 9.112, "beta": 110.1}, "sites": [["Ni", "2m", 0.4839, 0, 0.3455], ["In", "1a", 0, 0, 0], ["In", "2m", 0.0144, 0, 0.3402], ["In", "2m", 0.3275, 0, 0.8097], ["In", "2n", 0.3268, 0.5, 0.1107], ["In", "2n", 0.3137, 0.5, 0.4589]], "relaxed_in": "r²SCAN", "starting_structure": "a calculated one from the Alexandria database"}, "ground_state": {"method": "r²SCAN", "program": "our DFT code", "energy_above_hull_meV_per_atom": 78, "magnetic_order": "none"}, "notes_on_the_results": {"notes": ["Within 1.5 eV of the Fermi level the density of states, per eV and atom and averaged over about 0.1 eV, is highest (1.53) at −1.40 eV. It stays above half of that from −2.43 to −1.07 eV, which reaches beyond those 1.5 eV. Within 1.5 eV of the Fermi level it is lowest (0.36) at +0.65 eV.", "The remaining notes are on the crystal's structure and ground state.", "The crystal's relaxation moved far from the starting structure."]}, "run_times": {"this_property": ["Our DFT code, r²SCAN single point with density of states (11 atoms, 176 k-points, 1,344-point k-mesh for the density of states): 47 s on 16 vCPUs (AMD EPYC)."]}}